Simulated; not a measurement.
{"material": "amorphous Ta₀.₈Ba₀.₂O₂.₂ on 4H-SiC", "family": "amorphous insulators on GaN and silicon carbide", "design": {"channel": "4H-SiC", "host": "Ta", "guest": "Ba", "share": 0.2, "nitrogen": 0}, "what": "one periodic stack of amorphous Ta₀.₈Ba₀.₂O₂.₂ and 4H-SiC(0001), with two interfaces", "formula": "Ba6Ta24C120H24O78Si120", "method": "Quenched from the melt with the learned potential PET-MAD, and partly relaxed in r²SCAN with the channel's inner planes held. The barriers use this stack's line-up, HSE06 edges for the channel, and dielectric-dependent PBE0 edges for the vibrating glass. The channel is two mirrored halves, whose backs are capped with hydrogen and face each other across a gap.", "check_against_measurements": {"summary": "Barriers for holes were compared with 18 photoemission values from three groups, mostly of simple oxides on GaN. A change of insulator within one group's values was 0.63 eV off, against 1.03 eV for predicting no change, but among the metal oxides alone it was hardly better than predicting no change. Barriers for electrons failed the same check (1.6 eV off, no better than no change), and oxynitrides, the interface's own dipole and the other properties are unchecked.", "properties": {"barrier for holes": {"bar": "missed, with an error in a change of 0.63 eV, where 0.5 was allowed and predicting no change gives 1.03", "least_change_taken_as_resolved": "0.65 eV"}}, "failed": {"barrier for electrons": "an error in a change of 1.63 eV, against a bar of 0.50 and 1.60 for predicting no change"}}, "known_limit": "Against 12 measured cases on GaN and SiC, ten of this method's conduction edges were within about 0.8 eV, as often high as low. MgO's was about 3 eV too low, and that of an oxide of Al and Ti 1.5 eV too high. So a change in the barrier for electrons between insulators was no better than predicting none.", "caveats": ["By our own rule, a cell is partly crystallised if its cations' strongest Bragg peak is over half a perfect crystal's. Glassy ones have 0.15 to 0.4 of it, and some lie between.", "The hybrid's gaps of these glasses can miss those of real films by about 2 eV either way. Silica's is 9.9 eV against a measured 8.9 (Afanas'ev and Stesmans, 2000), and MgO's barriers on GaN are 2.3 eV for holes and 0.1 for electrons, against a measured 1.2 and 2.8 (Supardan and colleagues, 2019)."], "quench_ps": 13.8, "partly_crystallised": false, "strongest_bragg_peak_of_the_cations": 0.215, "barriers_ev": {"electrons": 0.013, "holes": 2.551}, "r2scan_gap_at_one_k_point_ev": 1.92, "largest_force_left_ev_angstrom": 0.169, "structure_from_learned_potential": {"lattice_angstrom": [[9.228, 5.328, 0.0], [-9.228, 5.328, 0.0], [0.0, 0.0, 48.318]], "sites_fractional": [["Si", 0.9996, 0.4979, 0.5663], ["Si", 0.1662, 0.8344, 0.5656], ["Si", 0.9983, 0.0032, 0.5671], ["Si", 0.1665, 0.3353, 0.5691], ["Si", 0.3356, 0.6668, 0.5664], ["Si", 0.3287, 0.166, 0.571], ["Si", 0.5029, 0.5025, 0.5678], ["Si", 0.6664, 0.8343, 0.5659], ["Si", 0.5, 0.9993, 0.5672], ["Si", 0.6642, 0.3334, 0.5696], ["Si", 0.8322, 0.6673, 0.5674], ["Si", 0.8324, 0.1676, 0.5674], ["C", 0.1673, 0.6667, 0.5539], ["C", 0.3334, 0.0018, 0.5552], ["C", 0.1658, 0.1679, 0.555], ["C", 0.3349, 0.5008, 0.5546], ["C", 0.4999, 0.8333, 0.5536], ["C", 0.4972, 0.3324, 0.5558], ["C", 0.6675, 0.6682, 0.5538], ["C", 0.8318, 0.001, 0.5538], ["C", 0.6657, 0.1674, 0.5549], ["C", 0.8331, 0.5006, 0.555], ["C", 0.9992, 0.8348, 0.5546], ["C", 0.9991, 0.3327, 0.5543], ["Si", 0.1668, 0.6665, 0.5148], ["Si", 0.3336, 0.0012, 0.5156], ["Si", 0.167, 0.1673, 0.5159], ["Si", 0.3337, 0.4997, 0.5154], ["Si", 0.5, 0.8333, 0.5148], ["Si", 0.4989, 0.3327, 0.5162], ["Si", 0.6666, 0.6665, 0.5149], ["Si", 0.8332, 0.0005, 0.5149], ["Si", 0.6665, 0.1671, 0.5156], ["Si", 0.8328, 0.4998, 0.5155], ["Si", 0.9997, 0.8337, 0.5151], ["Si", 0.9997, 0.3328, 0.5153], ["C", 0.1667, 0.5, 0.5021], ["C", 0.3333, 0.8333, 0.5021], ["C", 0.1667, 1.0, 0.5021], ["C", 0.3333, 0.3333, 0.5021], ["C", 0.5, 0.6667, 0.5021], ["C", 0.5, 0.1667, 0.5021], ["C", 0.6667, 0.5, 0.5021], ["C", 0.8333, 0.8333, 0.5021], ["C", 0.6667, 1.0, 0.5021], ["C", 0.8333, 0.3333, 0.5021], ["C", 0.0, 0.6667, 0.5021], ["C", 0.0, 0.1667, 0.5021], ["Si", 0.1667, 0.5, 0.4629], ["Si", 0.3333, 0.8333, 0.4629], ["Si", 0.1667, 1.0, 0.4629], ["Si", 0.3333, 0.3333, 0.4629], ["Si", 0.5, 0.6667, 0.4629], ["Si", 0.5, 0.1667, 0.4629], ["Si", 0.6667, 0.5, 0.4629], ["Si", 0.8333, 0.8333, 0.4629], ["Si", 0.6667, 1.0, 0.4629], ["Si", 0.8333, 0.3333, 0.4629], ["Si", 0.0, 0.6667, 0.4629], ["Si", 0.0, 0.1667, 0.4629], ["C", 0.1667, 0.6667, 0.4499], ["C", 0.3333, 0.0, 0.4499], ["C", 0.1667, 0.1667, 0.4499], ["C", 0.3333, 0.5, 0.4499], ["C", 0.5, 0.8333, 0.4499], ["C", 0.5, 0.3333, 0.4499], ["C", 0.6667, 0.6667, 0.4499], ["C", 0.8333, 0.0, 0.4499], ["C", 0.6667, 0.1667, 0.4499], ["C", 0.8333, 0.5, 0.4499], ["C", 0.0, 0.8333, 0.4499], ["C", 0.0, 0.3333, 0.4499], ["Si", 0.1667, 0.6667, 0.4108], ["Si", 0.3333, 0.0, 0.4108], ["Si", 0.1667, 0.1667, 0.4108], ["Si", 0.3333, 0.5, 0.4108], ["Si", 0.5, 0.8333, 0.4108], ["Si", 0.5, 0.3333, 0.4108], ["Si", 0.6667, 0.6667, 0.4108], ["Si", 0.8333, 0.0, 0.4108], ["Si", 0.6667, 0.1667, 0.4108], ["Si", 0.8333, 0.5, 0.4108], ["Si", 0.0, 0.8333, 0.4108], ["Si", 0.0, 0.3333, 0.4108], ["C", 1.0, 0.5, 0.3979], ["C", 0.1667, 0.8333, 0.3979], ["C", 0.0, 0.0, 0.3979], ["C", 0.1667, 0.3333, 0.3979], ["C", 0.3333, 0.6667, 0.3979], ["C", 0.3333, 0.1667, 0.3979], ["C", 0.5, 0.5, 0.3979], ["C", 0.6667, 0.8333, 0.3979], ["C", 0.5, 1.0, 0.3979], ["C", 0.6667, 0.3333, 0.3979], ["C", 0.8333, 0.6667, 0.3979], ["C", 0.8333, 0.1667, 0.3979], ["Si", 1.0, 0.5, 0.3587], ["Si", 0.1667, 0.8333, 0.3587], ["Si", 0.0, 0.0, 0.3587], ["Si", 0.1667, 0.3333, 0.3587], ["Si", 0.3333, 0.6667, 0.3587], ["Si", 0.3333, 0.1667, 0.3587], ["Si", 0.5, 0.5, 0.3587], ["Si", 0.6667, 0.8333, 0.3587], ["Si", 0.5, 1.0, 0.3587], ["Si", 0.6667, 0.3333, 0.3587], ["Si", 0.8333, 0.6667, 0.3587], ["Si", 0.8333, 0.1667, 0.3587], ["C", 0.1667, 0.6667, 0.3457], ["C", 0.3333, 0.0, 0.3457], ["C", 0.1667, 0.1667, 0.3457], ["C", 0.3333, 0.5, 0.3457], ["C", 0.5, 0.8333, 0.3457], ["C", 0.5, 0.3333, 0.3457], ["C", 0.6667, 0.6667, 0.3457], ["C", 0.8333, 0.0, 0.3457], ["C", 0.6667, 0.1667, 0.3457], ["C", 0.8333, 0.5, 0.3457], ["C", 0.0, 0.8333, 0.3457], ["C", 0.0, 0.3333, 0.3457], ["H", 0.1667, 0.6667, 0.3235], ["H", 0.3333, 0.0, 0.3235], ["H", 0.1667, 0.1667, 0.3235], ["H", 0.3333, 0.5, 0.3235], ["H", 0.5, 0.8333, 0.3235], ["H", 0.5, 0.3333, 0.3235], ["H", 0.6667, 0.6667, 0.3235], ["H", 0.8333, 0.0, 0.3235], ["H", 0.6667, 0.1667, 0.3235], ["H", 0.8333, 0.5, 0.3235], ["H", 0.0, 0.8333, 0.3235], ["H", 0.0, 0.3333, 0.3235], ["Si", 0.9987, 0.5041, 0.001], ["Si", 0.1647, 0.8352, 0.9998], ["Si", 0.9974, 0.0024, 0.0001], ["Si", 0.1665, 0.3376, 0.0011], ["Si", 0.3323, 0.6708, 0.0005], ["Si", 0.3294, 0.1643, 0.9999], ["Si", 0.4995, 0.5014, 0.0004], ["Si", 0.6621, 0.8306, 0.0005], ["Si", 0.4983, 0.9953, 0.9985], ["Si", 0.6644, 0.3374, 0.9989], ["Si", 0.8329, 0.6669, 0.0006], ["Si", 0.8322, 0.1673, 0.0002], ["C", 0.165, 0.6699, 0.0135], ["C", 0.3331, 0.9992, 0.0124], ["C", 0.1648, 0.1684, 0.0132], ["C", 0.3329, 0.5024, 0.0129], ["C", 0.4996, 0.8343, 0.0141], ["C", 0.4963, 0.3322, 0.0127], ["C", 0.6665, 0.6669, 0.0135], ["C", 0.8305, 0.9998, 0.0129], ["C", 0.6643, 0.1677, 0.0113], ["C", 0.8308, 0.4999, 0.0138], ["C", 0.9991, 0.8362, 0.0129], ["C", 0.9984, 0.3354, 0.0132], ["Si", 0.1666, 0.6677, 0.0522], ["Si", 0.3335, 0.9995, 0.0517], ["Si", 0.1665, 0.167, 0.0521], ["Si", 0.3335, 0.5005, 0.0521], ["Si", 0.5, 0.8338, 0.0523], ["Si", 0.4994, 0.3329, 0.0518], ["Si", 0.6667, 0.6667, 0.0522], ["Si", 0.8327, 0.9998, 0.052], ["Si", 0.666, 0.1668, 0.0513], ["Si", 0.8326, 0.4997, 0.0523], ["Si", 1.0, 0.8339, 0.052], ["Si", 0.9996, 0.3337, 0.0522], ["C", 0.1667, 0.5, 0.065], ["C", 0.3333, 0.8333, 0.065], ["C", 0.1667, 1.0, 0.065], ["C", 0.3333, 0.3333, 0.065], ["C", 0.5, 0.6667, 0.065], ["C", 0.5, 0.1667, 0.065], ["C", 0.6667, 0.5, 0.065], ["C", 0.8333, 0.8333, 0.065], ["C", 0.6667, 1.0, 0.065], ["C", 0.8333, 0.3333, 0.065], ["C", 0.0, 0.6667, 0.065], ["C", 0.0, 0.1667, 0.065], ["Si", 0.1667, 0.5, 0.1042], ["Si", 0.3333, 0.8333, 0.1042], ["Si", 0.1667, 1.0, 0.1042], ["Si", 0.3333, 0.3333, 0.1042], ["Si", 0.5, 0.6667, 0.1042], ["Si", 0.5, 0.1667, 0.1042], ["Si", 0.6667, 0.5, 0.1042], ["Si", 0.8333, 0.8333, 0.1042], ["Si", 0.6667, 1.0, 0.1042], ["Si", 0.8333, 0.3333, 0.1042], ["Si", 0.0, 0.6667, 0.1042], ["Si", 0.0, 0.1667, 0.1042], ["C", 0.1667, 0.6667, 0.1173], ["C", 0.3333, 0.0, 0.1173], ["C", 0.1667, 0.1667, 0.1173], ["C", 0.3333, 0.5, 0.1173], ["C", 0.5, 0.8333, 0.1173], ["C", 0.5, 0.3333, 0.1173], ["C", 0.6667, 0.6667, 0.1173], ["C", 0.8333, 0.0, 0.1173], ["C", 0.6667, 0.1667, 0.1173], ["C", 0.8333, 0.5, 0.1173], ["C", 0.0, 0.8333, 0.1173], ["C", 0.0, 0.3333, 0.1173], ["Si", 0.1667, 0.6667, 0.1563], ["Si", 0.3333, 0.0, 0.1563], ["Si", 0.1667, 0.1667, 0.1563], ["Si", 0.3333, 0.5, 0.1563], ["Si", 0.5, 0.8333, 0.1563], ["Si", 0.5, 0.3333, 0.1563], ["Si", 0.6667, 0.6667, 0.1563], ["Si", 0.8333, 0.0, 0.1563], ["Si", 0.6667, 0.1667, 0.1563], ["Si", 0.8333, 0.5, 0.1563], ["Si", 0.0, 0.8333, 0.1563], ["Si", 0.0, 0.3333, 0.1563], ["C", 1.0, 0.5, 0.1692], ["C", 0.1667, 0.8333, 0.1692], ["C", 0.0, 0.0, 0.1692], ["C", 0.1667, 0.3333, 0.1692], ["C", 0.3333, 0.6667, 0.1692], ["C", 0.3333, 0.1667, 0.1692], ["C", 0.5, 0.5, 0.1692], ["C", 0.6667, 0.8333, 0.1692], ["C", 0.5, 1.0, 0.1692], ["C", 0.6667, 0.3333, 0.1692], ["C", 0.8333, 0.6667, 0.1692], ["C", 0.8333, 0.1667, 0.1692], ["Si", 1.0, 0.5, 0.2084], ["Si", 0.1667, 0.8333, 0.2084], ["Si", 0.0, 0.0, 0.2084], ["Si", 0.1667, 0.3333, 0.2084], ["Si", 0.3333, 0.6667, 0.2084], ["Si", 0.3333, 0.1667, 0.2084], ["Si", 0.5, 0.5, 0.2084], ["Si", 0.6667, 0.8333, 0.2084], ["Si", 0.5, 1.0, 0.2084], ["Si", 0.6667, 0.3333, 0.2084], ["Si", 0.8333, 0.6667, 0.2084], ["Si", 0.8333, 0.1667, 0.2084], ["C", 0.1667, 0.6667, 0.2215], ["C", 0.3333, 0.0, 0.2215], ["C", 0.1667, 0.1667, 0.2215], ["C", 0.3333, 0.5, 0.2215], ["C", 0.5, 0.8333, 0.2215], ["C", 0.5, 0.3333, 0.2215], ["C", 0.6667, 0.6667, 0.2215], ["C", 0.8333, 0.0, 0.2215], ["C", 0.6667, 0.1667, 0.2215], ["C", 0.8333, 0.5, 0.2215], ["C", 0.0, 0.8333, 0.2215], ["C", 0.0, 0.3333, 0.2215], ["H", 0.1667, 0.6667, 0.2436], ["H", 0.3333, 0.0, 0.2436], ["H", 0.1667, 0.1667, 0.2436], ["H", 0.3333, 0.5, 0.2436], ["H", 0.5, 0.8333, 0.2436], ["H", 0.5, 0.3333, 0.2436], ["H", 0.6667, 0.6667, 0.2436], ["H", 0.8333, 0.0, 0.2436], ["H", 0.6667, 0.1667, 0.2436], ["H", 0.8333, 0.5, 0.2436], ["H", 0.0, 0.8333, 0.2436], ["H", 0.0, 0.3333, 0.2436], ["O", 0.0028, 0.1487, 0.6506], ["O", 0.4486, 0.4343, 0.6952], ["Ta", 0.3982, 0.8087, 0.7502], ["Ta", 0.1595, 0.6736, 0.6213], ["O", 0.274, 0.0456, 0.6869], ["Ta", 0.3746, 0.5193, 0.794], ["O", 0.155, 0.3369, 0.9666], ["O", 0.6624, 0.7714, 0.8734], ["O", 0.5804, 0.9697, 0.7647], ["O", 0.6207, 0.9521, 0.9168], ["O", 0.6808, 0.7732, 0.8167], ["Ta", 0.0117, 0.5293, 0.7552], ["O", 0.4155, 0.2082, 0.7416], ["O", 0.0169, 0.507, 0.6008], ["O", 0.3896, 0.6706, 0.9156], ["O", 0.7053, 0.6867, 0.921], ["O", 0.6631, 0.8346, 0.6008], ["O", 0.3124, 0.1546, 0.6043], ["O", 0.9873, 0.2161, 0.8465], ["Ta", 0.0802, 0.203, 0.8787], ["O", 0.9177, 0.4039, 0.8232], ["O", 0.2071, 0.4194, 0.8847], ["O", 0.582, 0.9381, 0.825], ["O", 0.3194, 0.4581, 0.7559], ["O", 0.8499, 0.1683, 0.9662], ["Ba", 0.1207, 0.9519, 0.6434], ["O", 0.3373, 0.6779, 0.601], ["Ta", 0.3817, 0.3627, 0.7318], ["Ta", 0.8719, 0.5138, 0.8503], ["Ta", 0.6572, 0.5171, 0.6974], ["O", 0.37, 0.7439, 0.8638], ["O", 0.3097, 0.1412, 0.9664], ["O", 0.1557, 0.8208, 0.6005], ["Ta", 0.6946, 0.4831, 0.7806], ["O", 0.0029, 0.5242, 0.9675], ["O", 0.7575, 0.5261, 0.8189], ["O", 0.1427, 0.1478, 0.9211], ["Ta", 0.6792, 0.6674, 0.6276], ["Ta", 0.6781, 0.9108, 0.7918], ["O", 0.6731, 0.9987, 0.6457], ["O", 0.1703, 0.3482, 0.6018], ["O", 0.9349, 0.9956, 0.8858], ["Ta", 0.9985, 0.6535, 0.9401], ["O", 0.8516, 0.0901, 0.7968], ["Ta", 0.8377, 0.7969, 0.8925], ["Ba", 0.6612, 0.2007, 0.918], ["O", 0.4532, 0.7496, 0.7217], ["O", 0.9643, 0.351, 0.7716], ["Ta", 0.1963, 0.0112, 0.9366], ["O", 0.8211, 0.6725, 0.6014], ["Ta", 0.2332, 0.6065, 0.8884], ["O", 0.337, 0.0245, 0.9161], ["O", 0.5247, 0.5252, 0.6018], ["O", 0.039, 0.6413, 0.6495], ["Ta", 0.9789, 0.2839, 0.8095], ["Ta", 0.0136, 0.1888, 0.9447], ["Ta", 0.5057, 0.8487, 0.6282], ["O", 0.8716, 0.6845, 0.8678], ["Ta", 0.8527, 0.8767, 0.7294], ["O", 0.8293, 0.5184, 0.9229], ["Ba", 0.4838, 0.3926, 0.8629], ["O", 0.3384, 0.6854, 0.9677], ["O", 0.4984, 0.4443, 0.7934], ["O", 0.5308, 0.375, 0.9148], ["O", 0.4574, 0.7179, 0.7838], ["O", 0.8366, 0.0245, 0.7171], ["O", 0.6477, 0.8196, 0.9668], ["O", 0.8892, 0.6042, 0.7661], ["O", 0.319, 0.923, 0.7365], ["O", 0.4996, 0.9774, 0.9648], ["O", 0.79, 0.7189, 0.7043], ["Ba", 0.7263, 0.1937, 0.7303], ["O", 0.8383, 0.6596, 0.9671], ["O", 0.6694, 0.3364, 0.6025], ["O", 0.7305, 0.3716, 0.8699], ["O", 0.8241, 0.8461, 0.6439], ["O", 0.4223, 0.5722, 0.8335], ["O", 0.2028, 0.2106, 0.7212], ["O", 0.6619, 0.355, 0.9654], ["O", 0.6082, 0.492, 0.7394], ["O", 0.0088, 0.8328, 0.9205], ["O", 0.0571, 0.5684, 0.8671], ["O", 0.6786, 0.3133, 0.776], ["O", 0.7557, 0.832, 0.7632], ["Ta", 0.6467, 0.5046, 0.94], ["Ta", 0.8598, 0.0337, 0.6278], ["O", 0.3293, 0.8021, 0.6454], ["O", 0.5002, 0.9775, 0.6008], ["O", 0.2058, 0.6584, 0.7633], ["O", 0.1402, 0.6569, 0.9177], ["Ta", 0.506, 0.8193, 0.9419], ["Ba", 0.3216, 0.3501, 0.6383], ["Ba", 0.8095, 0.3589, 0.6419], ["O", 0.9805, 0.0012, 0.6009], ["O", 0.1496, 0.8382, 0.9652], ["O", 0.5134, 0.5059, 0.9669], ["O", 0.9615, 0.2404, 0.9122], ["Ta", 0.5447, 0.7707, 0.845], ["O", 0.9731, 0.4764, 0.7203], ["O", 0.183, 0.382, 0.8059], ["O", 0.0011, 0.0188, 0.9659], ["Ta", 0.2473, 0.0455, 0.7232], ["O", 0.7038, 0.3776, 0.6956], ["O", 0.0479, 0.9286, 0.735], ["O", 0.8371, 0.1613, 0.6015], ["O", 0.2271, 0.1881, 0.8649], ["O", 0.5223, 0.6891, 0.6435], ["O", 0.6686, 0.5406, 0.6563]]}, "structure_after_r2scan": {"lattice_angstrom": [[9.228, 5.328, 0.0], [-9.228, 5.328, 0.0], [0.0, 0.0, 48.318]], "sites_fractional": [["Si", 0.0002, 0.4982, 0.5658], ["Si", 0.1665, 0.8338, 0.5657], ["Si", 0.9994, 0.0028, 0.5667], ["Si", 0.167, 0.3354, 0.5686], ["Si", 0.3358, 0.6661, 0.566], ["Si", 0.3297, 0.1666, 0.5707], ["Si", 0.5039, 0.5021, 0.5673], ["Si", 0.6671, 0.8337, 0.5655], ["Si", 0.5012, 0.9988, 0.567], ["Si", 0.6651, 0.3328, 0.569], ["Si", 0.833, 0.667, 0.5665], ["Si", 0.8333, 0.1668, 0.5669], ["C", 0.1679, 0.6669, 0.5538], ["C", 0.3341, 0.0013, 0.5554], ["C", 0.1665, 0.1679, 0.5549], ["C", 0.3356, 0.5005, 0.5544], ["C", 0.5005, 0.8328, 0.5534], ["C", 0.498, 0.3322, 0.5555], ["C", 0.6681, 0.668, 0.5534], ["C", 0.8326, 0.0004, 0.5536], ["C", 0.6663, 0.1666, 0.5547], ["C", 0.8337, 0.5003, 0.5546], ["C", 0.0004, 0.8349, 0.5543], ["C", 0.9995, 0.3326, 0.554], ["Si", 0.167, 0.6666, 0.5147], ["Si", 0.3337, 0.001, 0.5156], ["Si", 0.1671, 0.1673, 0.5158], ["Si", 0.3338, 0.4996, 0.5153], ["Si", 0.5001, 0.833, 0.5147], ["Si", 0.4989, 0.3326, 0.516], ["Si", 0.6666, 0.6665, 0.5147], ["Si", 0.8333, 0.0003, 0.5148], ["Si", 0.6666, 0.1668, 0.5155], ["Si", 0.8329, 0.4996, 0.5153], ["Si", 0.0001, 0.8338, 0.515], ["Si", 0.9997, 0.3327, 0.5151], ["C", 0.1667, 0.5, 0.5021], ["C", 0.3333, 0.8333, 0.5021], ["C", 0.1667, 1.0, 0.5021], ["C", 0.3333, 0.3333, 0.5021], ["C", 0.5, 0.6667, 0.5021], ["C", 0.5, 0.1667, 0.5021], ["C", 0.6667, 0.5, 0.5021], ["C", 0.8333, 0.8333, 0.5021], ["C", 0.6667, 1.0, 0.5021], ["C", 0.8333, 0.3333, 0.5021], ["C", 0.0, 0.6667, 0.5021], ["C", 0.0, 0.1667, 0.5021], ["Si", 0.1667, 0.5, 0.4629], ["Si", 0.3333, 0.8333, 0.4629], ["Si", 0.1667, 1.0, 0.4629], ["Si", 0.3333, 0.3333, 0.4629], ["Si", 0.5, 0.6667, 0.4629], ["Si", 0.5, 0.1667, 0.4629], ["Si", 0.6667, 0.5, 0.4629], ["Si", 0.8333, 0.8333, 0.4629], ["Si", 0.6667, 1.0, 0.4629], ["Si", 0.8333, 0.3333, 0.4629], ["Si", 0.0, 0.6667, 0.4629], ["Si", 0.0, 0.1667, 0.4629], ["C", 0.1667, 0.6667, 0.4499], ["C", 0.3333, 0.0, 0.4499], ["C", 0.1667, 0.1667, 0.4499], ["C", 0.3333, 0.5, 0.4499], ["C", 0.5, 0.8333, 0.4499], ["C", 0.5, 0.3333, 0.4499], ["C", 0.6667, 0.6667, 0.4499], ["C", 0.8333, 0.0, 0.4499], ["C", 0.6667, 0.1667, 0.4499], ["C", 0.8333, 0.5, 0.4499], ["C", 0.0, 0.8333, 0.4499], ["C", 0.0, 0.3333, 0.4499], ["Si", 0.1667, 0.6667, 0.4108], ["Si", 0.3333, 0.0, 0.4108], ["Si", 0.1667, 0.1667, 0.4108], ["Si", 0.3333, 0.5, 0.4108], ["Si", 0.5, 0.8333, 0.4108], ["Si", 0.5, 0.3333, 0.4108], ["Si", 0.6667, 0.6667, 0.4108], ["Si", 0.8333, 0.0, 0.4108], ["Si", 0.6667, 0.1667, 0.4108], ["Si", 0.8333, 0.5, 0.4108], ["Si", 0.0, 0.8333, 0.4108], ["Si", 0.0, 0.3333, 0.4108], ["C", 1.0, 0.5, 0.3979], ["C", 0.1667, 0.8333, 0.3979], ["C", 0.0, 0.0, 0.3979], ["C", 0.1667, 0.3333, 0.3979], ["C", 0.3333, 0.6667, 0.3979], ["C", 0.3333, 0.1667, 0.3979], ["C", 0.5, 0.5, 0.3979], ["C", 0.6667, 0.8333, 0.3979], ["C", 0.5, 1.0, 0.3979], ["C", 0.6667, 0.3333, 0.3979], ["C", 0.8333, 0.6667, 0.3979], ["C", 0.8333, 0.1667, 0.3979], ["Si", 1.0, 0.5, 0.3587], ["Si", 0.1667, 0.8333, 0.3587], ["Si", 0.0, 0.0, 0.3587], ["Si", 0.1667, 0.3333, 0.3587], ["Si", 0.3333, 0.6667, 0.3587], ["Si", 0.3333, 0.1667, 0.3587], ["Si", 0.5, 0.5, 0.3587], ["Si", 0.6667, 0.8333, 0.3587], ["Si", 0.5, 1.0, 0.3587], ["Si", 0.6667, 0.3333, 0.3587], ["Si", 0.8333, 0.6667, 0.3587], ["Si", 0.8333, 0.1667, 0.3587], ["C", 0.1667, 0.6667, 0.3457], ["C", 0.3333, 0.0, 0.3457], ["C", 0.1667, 0.1667, 0.3457], ["C", 0.3333, 0.5, 0.3457], ["C", 0.5, 0.8333, 0.3457], ["C", 0.5, 0.3333, 0.3457], ["C", 0.6667, 0.6667, 0.3457], ["C", 0.8333, 0.0, 0.3457], ["C", 0.6667, 0.1667, 0.3457], ["C", 0.8333, 0.5, 0.3457], ["C", 0.0, 0.8333, 0.3457], ["C", 0.0, 0.3333, 0.3457], ["H", 0.1667, 0.6667, 0.3235], ["H", 0.3333, 0.0, 0.3235], ["H", 0.1667, 0.1667, 0.3235], ["H", 0.3333, 0.5, 0.3235], ["H", 0.5, 0.8333, 0.3235], ["H", 0.5, 0.3333, 0.3235], ["H", 0.6667, 0.6667, 0.3235], ["H", 0.8333, 0.0, 0.3235], ["H", 0.6667, 0.1667, 0.3235], ["H", 0.8333, 0.5, 0.3235], ["H", 0.0, 0.8333, 0.3235], ["H", 0.0, 0.3333, 0.3235], ["Si", 0.9994, 0.501, 0.0012], ["Si", 0.1654, 0.8328, 0.9999], ["Si", 0.9979, 0.9999, 0.0003], ["Si", 0.167, 0.3354, 0.0008], ["Si", 0.3323, 0.669, 0.0002], ["Si", 0.3303, 0.1626, 0.9998], ["Si", 0.5002, 0.4996, 0.0002], ["Si", 0.6636, 0.8293, 0.0004], ["Si", 0.4993, 0.9943, 0.9986], ["Si", 0.6657, 0.335, 0.9993], ["Si", 0.8342, 0.6647, 0.0004], ["Si", 0.8328, 0.1655, 0.0002], ["C", 0.1656, 0.6677, 0.0134], ["C", 0.3338, 0.9976, 0.0122], ["C", 0.1657, 0.1669, 0.0129], ["C", 0.3335, 0.5009, 0.0124], ["C", 0.5002, 0.8325, 0.0138], ["C", 0.497, 0.3307, 0.0125], ["C", 0.6675, 0.6654, 0.013], ["C", 0.8311, 0.9981, 0.0128], ["C", 0.6652, 0.166, 0.0113], ["C", 0.8319, 0.4982, 0.0137], ["C", 0.9997, 0.8342, 0.0127], ["C", 0.9992, 0.3332, 0.013], ["Si", 0.1667, 0.6674, 0.0522], ["Si", 0.3336, 0.9991, 0.0517], ["Si", 0.1666, 0.1668, 0.0521], ["Si", 0.3335, 0.5002, 0.0519], ["Si", 0.5, 0.8334, 0.0522], ["Si", 0.4993, 0.3326, 0.0518], ["Si", 0.6668, 0.6664, 0.0521], ["Si", 0.8326, 0.9994, 0.0521], ["Si", 0.6662, 0.1664, 0.0514], ["Si", 0.8328, 0.4995, 0.0523], ["Si", 0.9999, 0.8335, 0.052], ["Si", 0.9996, 0.3333, 0.0522], ["C", 0.1667, 0.5, 0.065], ["C", 0.3333, 0.8333, 0.065], ["C", 0.1667, 1.0, 0.065], ["C", 0.3333, 0.3333, 0.065], ["C", 0.5, 0.6667, 0.065], ["C", 0.5, 0.1667, 0.065], ["C", 0.6667, 0.5, 0.065], ["C", 0.8333, 0.8333, 0.065], ["C", 0.6667, 1.0, 0.065], ["C", 0.8333, 0.3333, 0.065], ["C", 0.0, 0.6667, 0.065], ["C", 0.0, 0.1667, 0.065], ["Si", 0.1667, 0.5, 0.1042], ["Si", 0.3333, 0.8333, 0.1042], ["Si", 0.1667, 1.0, 0.1042], ["Si", 0.3333, 0.3333, 0.1042], ["Si", 0.5, 0.6667, 0.1042], ["Si", 0.5, 0.1667, 0.1042], ["Si", 0.6667, 0.5, 0.1042], ["Si", 0.8333, 0.8333, 0.1042], ["Si", 0.6667, 1.0, 0.1042], ["Si", 0.8333, 0.3333, 0.1042], ["Si", 0.0, 0.6667, 0.1042], ["Si", 0.0, 0.1667, 0.1042], ["C", 0.1667, 0.6667, 0.1173], ["C", 0.3333, 0.0, 0.1173], ["C", 0.1667, 0.1667, 0.1173], ["C", 0.3333, 0.5, 0.1173], ["C", 0.5, 0.8333, 0.1173], ["C", 0.5, 0.3333, 0.1173], ["C", 0.6667, 0.6667, 0.1173], ["C", 0.8333, 0.0, 0.1173], ["C", 0.6667, 0.1667, 0.1173], ["C", 0.8333, 0.5, 0.1173], ["C", 0.0, 0.8333, 0.1173], ["C", 0.0, 0.3333, 0.1173], ["Si", 0.1667, 0.6667, 0.1563], ["Si", 0.3333, 0.0, 0.1563], ["Si", 0.1667, 0.1667, 0.1563], ["Si", 0.3333, 0.5, 0.1563], ["Si", 0.5, 0.8333, 0.1563], ["Si", 0.5, 0.3333, 0.1563], ["Si", 0.6667, 0.6667, 0.1563], ["Si", 0.8333, 0.0, 0.1563], ["Si", 0.6667, 0.1667, 0.1563], ["Si", 0.8333, 0.5, 0.1563], ["Si", 0.0, 0.8333, 0.1563], ["Si", 0.0, 0.3333, 0.1563], ["C", 1.0, 0.5, 0.1692], ["C", 0.1667, 0.8333, 0.1692], ["C", 0.0, 0.0, 0.1692], ["C", 0.1667, 0.3333, 0.1692], ["C", 0.3333, 0.6667, 0.1692], ["C", 0.3333, 0.1667, 0.1692], ["C", 0.5, 0.5, 0.1692], ["C", 0.6667, 0.8333, 0.1692], ["C", 0.5, 1.0, 0.1692], ["C", 0.6667, 0.3333, 0.1692], ["C", 0.8333, 0.6667, 0.1692], ["C", 0.8333, 0.1667, 0.1692], ["Si", 1.0, 0.5, 0.2084], ["Si", 0.1667, 0.8333, 0.2084], ["Si", 0.0, 0.0, 0.2084], ["Si", 0.1667, 0.3333, 0.2084], ["Si", 0.3333, 0.6667, 0.2084], ["Si", 0.3333, 0.1667, 0.2084], ["Si", 0.5, 0.5, 0.2084], ["Si", 0.6667, 0.8333, 0.2084], ["Si", 0.5, 1.0, 0.2084], ["Si", 0.6667, 0.3333, 0.2084], ["Si", 0.8333, 0.6667, 0.2084], ["Si", 0.8333, 0.1667, 0.2084], ["C", 0.1667, 0.6667, 0.2215], ["C", 0.3333, 0.0, 0.2215], ["C", 0.1667, 0.1667, 0.2215], ["C", 0.3333, 0.5, 0.2215], ["C", 0.5, 0.8333, 0.2215], ["C", 0.5, 0.3333, 0.2215], ["C", 0.6667, 0.6667, 0.2215], ["C", 0.8333, 0.0, 0.2215], ["C", 0.6667, 0.1667, 0.2215], ["C", 0.8333, 0.5, 0.2215], ["C", 0.0, 0.8333, 0.2215], ["C", 0.0, 0.3333, 0.2215], ["H", 0.1667, 0.6667, 0.2436], ["H", 0.3333, 0.0, 0.2436], ["H", 0.1667, 0.1667, 0.2436], ["H", 0.3333, 0.5, 0.2436], ["H", 0.5, 0.8333, 0.2436], ["H", 0.5, 0.3333, 0.2436], ["H", 0.6667, 0.6667, 0.2436], ["H", 0.8333, 0.0, 0.2436], ["H", 0.6667, 0.1667, 0.2436], ["H", 0.8333, 0.5, 0.2436], ["H", 0.0, 0.8333, 0.2436], ["H", 0.0, 0.3333, 0.2436], ["O", 0.0053, 0.1502, 0.6503], ["O", 0.4708, 0.4236, 0.6932], ["Ta", 0.3961, 0.7603, 0.7502], ["Ta", 0.1607, 0.6713, 0.6212], ["O", 0.2972, 0.0067, 0.6854], ["Ta", 0.3869, 0.4796, 0.7946], ["O", 0.1562, 0.3323, 0.9661], ["O", 0.6663, 0.7454, 0.8728], ["O", 0.5994, 0.914, 0.762], ["O", 0.6037, 0.9397, 0.9152], ["O", 0.6833, 0.7322, 0.8171], ["Ta", 0.9946, 0.498, 0.7552], ["O", 0.4561, 0.1984, 0.7383], ["O", 0.0172, 0.5082, 0.6002], ["O", 0.3926, 0.6584, 0.9161], ["O", 0.7096, 0.6788, 0.921], ["O", 0.6648, 0.8334, 0.6005], ["O", 0.3137, 0.1586, 0.6041], ["O", 0.9831, 0.1925, 0.8466], ["Ta", 0.0753, 0.1827, 0.879], ["O", 0.9362, 0.389, 0.8211], ["O", 0.2086, 0.3999, 0.8853], ["O", 0.5919, 0.9026, 0.8222], ["O", 0.3288, 0.4095, 0.7572], ["O", 0.8495, 0.1645, 0.9659], ["Ba", 0.1329, 0.9604, 0.6432], ["O", 0.3383, 0.6771, 0.6008], ["Ta", 0.4089, 0.345, 0.7298], ["Ta", 0.8937, 0.5075, 0.8479], ["Ta", 0.6804, 0.5088, 0.6952], ["O", 0.3728, 0.7137, 0.8623], ["O", 0.312, 0.1389, 0.9661], ["O", 0.1552, 0.8189, 0.6008], ["Ta", 0.7429, 0.5346, 0.7779], ["O", 0.0046, 0.5153, 0.9675], ["O", 0.8265, 0.5619, 0.8134], ["O", 0.1397, 0.1366, 0.9207], ["Ta", 0.6839, 0.666, 0.6268], ["Ta", 0.695, 0.8754, 0.7917], ["O", 0.6763, 0.9965, 0.6457], ["O", 0.1701, 0.3495, 0.6014], ["O", 0.93, 0.9748, 0.8854], ["Ta", 0.0048, 0.6456, 0.9403], ["O", 0.8645, 0.057, 0.7961], ["Ta", 0.8469, 0.7786, 0.8927], ["Ba", 0.675, 0.1984, 0.9196], ["O", 0.4277, 0.6794, 0.722], ["O", 0.9807, 0.3213, 0.7707], ["Ta", 0.1984, 0.0057, 0.9371], ["O", 0.8229, 0.6722, 0.6005], ["Ta", 0.2408, 0.5884, 0.8893], ["O", 0.336, 0.0203, 0.9155], ["O", 0.5268, 0.525, 0.6013], ["O", 0.0409, 0.6333, 0.6498], ["Ta", 0.9902, 0.2593, 0.8084], ["Ta", 0.0134, 0.181, 0.9453], ["Ta", 0.5079, 0.8469, 0.628], ["O", 0.8855, 0.6721, 0.8672], ["Ta", 0.8931, 0.8224, 0.7354], ["O", 0.8351, 0.5138, 0.9226], ["Ba", 0.4782, 0.3523, 0.865], ["O", 0.3364, 0.6836, 0.9672], ["O", 0.5385, 0.438, 0.7922], ["O", 0.5406, 0.3669, 0.9154], ["O", 0.4493, 0.6713, 0.7844], ["O", 0.8644, 0.97, 0.7282], ["O", 0.6526, 0.8206, 0.9663], ["O", 0.9245, 0.6452, 0.7565], ["O", 0.3675, 0.9113, 0.7359], ["O", 0.5027, 0.9764, 0.9647], ["O", 0.8329, 0.7053, 0.7034], ["Ba", 0.7569, 0.1556, 0.7298], ["O", 0.8411, 0.6545, 0.9666], ["O", 0.6696, 0.3346, 0.6018], ["O", 0.7394, 0.3622, 0.8645], ["O", 0.8285, 0.8451, 0.6431], ["O", 0.4307, 0.533, 0.8343], ["O", 0.2384, 0.1876, 0.7165], ["O", 0.6655, 0.3506, 0.9655], ["O", 0.6272, 0.4915, 0.7365], ["O", 0.0148, 0.8241, 0.9202], ["O", 0.0681, 0.5526, 0.8662], ["O", 0.7738, 0.3838, 0.7684], ["O", 0.7652, 0.7532, 0.7682], ["Ta", 0.6512, 0.4993, 0.941], ["Ta", 0.8629, 0.0323, 0.6275], ["O", 0.3323, 0.8027, 0.6449], ["O", 0.5037, 0.9764, 0.6006], ["O", 0.1947, 0.6321, 0.7617], ["O", 0.1393, 0.6419, 0.9168], ["Ta", 0.5062, 0.8153, 0.9428], ["Ba", 0.3232, 0.3603, 0.6378], ["Ba", 0.8122, 0.3505, 0.64], ["O", 0.9827, 0.0004, 0.6006], ["O", 0.152, 0.8323, 0.965], ["O", 0.5143, 0.5027, 0.9664], ["O", 0.9572, 0.2236, 0.9121], ["Ta", 0.5474, 0.7353, 0.8446], ["O", 0.9733, 0.4399, 0.7209], ["O", 0.1929, 0.3404, 0.8064], ["O", 0.001, 0.0123, 0.9657], ["Ta", 0.2866, 0.0266, 0.7216], ["O", 0.7182, 0.364, 0.693], ["O", 0.0971, 0.914, 0.737], ["O", 0.8379, 0.1582, 0.6011], ["O", 0.2183, 0.1625, 0.8647], ["O", 0.5249, 0.6858, 0.6428], ["O", 0.6835, 0.5403, 0.6548]]}, "definitions": "The barrier for holes is the channel's valence edge less the insulator's, and that for electrons is the insulator's conduction edge less the channel's. By our own rule, the glass's valence edge passes over one filled level for every 20 anions, which in oxides usually puts it 0.2 to 0.7 eV under the highest, and with nitrogen can put it further. Its conduction edge passes over up to as many empty levels that are spread over fewer than ten atoms.", "run_times": ["r²SCAN and HSE06 on the channel's crystal (8 atoms): 8 s on 16 vCPUs (Intel Xeon).", "melt, quench and vibrations of the glass with PET-MAD, 6 runs (96 atoms): 2,279 to 2,693 s each on 4 vCPUs (AMD EPYC).", "r²SCAN relaxation of the glass in the DFT code, 6 runs (96 atoms): 522 to 779 s each on 16 vCPUs (AMD EPYC, Intel Xeon).", "levels of the glass in the DFT code, once with HSE06 and twice with dielectric-dependent PBE0, 6 runs (96 atoms): 203 to 395 s each on 16 vCPUs (AMD EPYC).", "melt and quench of the insulator on the channel with PET-MAD, 10 runs (276 atoms): 1,232 to 2,507 s each on 16 vCPUs (AMD EPYC).", "r²SCAN relaxation of the stack in the DFT code, 10 runs (372 atoms): 193 to 545 s each on 16 vCPUs (AMD EPYC, Intel Xeon)."]}